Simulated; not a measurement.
{"material": "ScAl₃ on diamond(110)", "family": "contacts to diamond", "design": {"semiconductor": "diamond", "face": "(110)", "contact": "ScAl3", "termination": null}, "name": "ScAl₃ on diamond(110)", "semiconductor": "diamond", "semiconductor_face": "(110)", "contact": "ScAl3", "contact_structure": "Cu₃Au type", "contact_space_group": "Pm-3m", "spin": "none, so any magnetic order is left out", "terminating_element": null, "segregated_element": null, "method": "Periodic cells of alternating semiconductor and contact, each with two interfaces and its own orientation of the contact, which takes the strain. The learned potential PET-MAD chose each cell's endings and arrangement. Our DFT code then relaxed all but the semiconductor's middle in r²SCAN (PAW, 480 eV). A barrier joins r²SCAN's Fermi level to the bulk's HSE06 band edges through the electrostatic potential in that middle, with spin–orbit coupling in the valence edge. It and the interface energy are means of the cell's two interfaces. The interface energy is against the bulk semiconductor and the strained contact, whose strain energy is the learned potential's, at the chemical potentials given, which are in the middle of any range that is left free, and against the pure element for any added atoms. That with no reservoir has each cell at the potentials that favour it least, of those that the two crystals allow. A relaxation has settled once its forces are under 0.12 eV/Å and the next step promises under 0.03 eV, or once they are under 0.35 eV/Å and two steps have gained under 0.03 eV.", "check_against_measurements": {"summary": "This method failed its comparison with measurements on such contacts. Against published hole barriers of 38 contacts on bare or terminated diamond, it was 0.62 eV off (root mean square), and 0.31 eV too high on average. The difference between two contacts or terminations was 0.66 eV off, which ties with the 0.67 eV of predicting none. Compounds and interface energies are unchecked. That comparison came before terminated faces were made to keep their order, and a rerun of most of those cases was no better. The calculated gap is 5.30 eV, against a measured 5.47 (as quoted by Baumann and Nemanich, Journal of Applied Physics 83, 2072, 1998). So these values are this method's, and aren't known to be a real contact's.", "properties": {}}, "notes": ["with one cell, the barrier is that of the arrangement found, and another search could give a different one", "every interface is clean and at 0 K; the search lets the outer 3 to 4 Å of each crystal mix, which for a reactive metal can take up most or all of the contact, as that may be only 11 Å thick", "the search is short and can miss the lowest arrangement, and the barriers have no image lowering or band bending", "the k-mesh is shifted to leave out the zone's centre, so states at a band's very edge aren't sampled; a negative barrier means that the Fermi level lies in the band, and its size is rough", "VASP supplied the band edges' small steps from the k-mesh to the true extrema, and the spin–orbit shift"], "electron_barrier_eV": 4.42, "hole_barrier_eV": 0.87, "hse06_band_gap_eV": 5.3, "interface_energy_J_per_m2": 3.04, "interface_energy_with_no_reservoir_J_per_m2": 3.34, "values_are": "means over the cells", "cells_without_a_result": 0, "barrier_standard_error_eV": 0.14, "barrier_standard_error_is": "from the 0.14 eV by which such a contact's cells usually scatter", "chemical_potentials_against_the_elements_eV": {"C": 0.0, "Sc": -0.98, "Al": -0.33}, "cells": [{"contact_face": "(100)", "contact_strains_percent": [6.7, 0.6], "area_angstrom2": 53.8, "formula": "C144Al30Sc12", "electron_barrier_eV": 4.42, "hole_barrier_eV": 0.87, "interface_energy_J_per_m2": 3.04, "k_mesh": [6, 2, 1], "largest_force_eV_per_angstrom": 0.271, "relaxation_settled": true, "thickest_mixed_layer_angstrom": 0.0, "contact_atoms": 42, "contact_atoms_over_3.6_angstrom_from_the_semiconductors": 30, "structure_from_the_learned_potential": {"lattice_angstrom": [[2.518, 3.561, 0.0], [-10.071, 7.121, 0.0], [-0.813, 2.344, 29.429]], "species": ["Al", "Al", "Al", "Al", "Al", "Al", "Sc", "Sc", "Al", "Sc", "Al", "Al", "C", "C", "C", "C", "C", "C", "C", "C", "C", "C", "C", "C", "C", "C", "C", "C", "C", "C", "C", "C", "C", "C", "C", "C", "C", "C", "C", "C", "C", "C", "C", "C", "C", "C", "C", "C", "C", "C", "C", "C", "C", "C", "C", "C", "C", "C", "C", "C", "C", "C", "C", "C", "C", "C", "C", "C", "C", "C", "C", "C", "C", "C", "C", "C", "C", "C", "C", "C", "C", "C", "C", "C", "C", "C", "C", "C", "C", "C", "C", "C", "C", "C", "C", "C", "C", "C", "C", "C", "C", "C", "C", "C", "C", "C", "C", "C", "C", "C", "C", "C", "C", "C", "C", "C", "C", "C", "C", "C", "C", "C", "C", "C", "C", "C", "C", "C", "C", "C", "C", "C", "C", "C", "C", "C", "C", "C", "C", "C", "C", "C", "C", "C", "C", "C", "C", "C", "C", "C", "C", "C", "C", "C", "C", "C", "Al", "Al", "Sc", "Sc", "Al", "Sc", "Al", "Al", "Al", "Al", "Al", "Al", "Sc", "Sc", "Sc", "Al", "Al", "Al", "Al", "Al", "Al", "Al", "Al", "Al", "Sc", "Sc", "Sc", "Al", "Al", "Al"], "cartesian_positions_angstrom": [[-5.4, 4.357, -10.787], [-5.914, 7.233, -10.775], [-2.468, 4.918, -10.73], [-8.911, 6.663, -10.707], [-2.142, 1.926, -10.675], [0.775, 2.508, -10.643], [-4.098, 6.196, -8.834], [-7.525, 8.31, -8.719], [-7.287, 5.427, -8.722], [-0.967, 3.72, -8.576], [-3.824, 3.392, -8.462], [-0.233, 0.692, -8.385], [-7.569, 9.77, -6.951], [-6.267, 8.966, -6.935], [-2.529, 6.161, -6.933], [-1.258, 1.824, -6.938], [-2.53, 2.642, -6.941], [-1.259, 5.317, -6.919], [-7.543, 6.286, -6.922], [1.223, 1.79, -6.916], [-6.298, 5.389, -6.91], [-3.788, 5.31, -6.893], [-0.004, 2.657, -6.87], [-5.036, 6.175, -6.865], [-6.28, 8.024, -5.693], [-3.778, 7.988, -5.693], [-2.527, 7.11, -5.684], [-7.544, 7.16, -5.682], [-0.01, 0.005, -5.683], [-5.03, 7.131, -5.678], [-3.777, 4.416, -5.667], [-1.259, 4.434, -5.664], [-8.816, 8.006, -5.667], [1.248, 4.442, -5.672], [-2.516, 3.551, -5.665], [-0.003, 3.564, -5.649], [-6.29, 8.903, -4.418], [-7.552, 6.24, -4.413], [-2.522, 6.223, -4.411], [-6.301, 5.338, -4.419], [-7.549, 9.793, -4.414], [-2.522, 2.664, -4.406], [-5.044, 6.229, -4.406], [-1.262, 5.333, -4.407], [-3.782, 5.336, -4.406], [-1.26, 1.78, -4.408], [1.264, 1.78, -4.406], [0.003, 2.669, -4.394], [-7.553, 7.121, -3.147], [-6.294, 8.011, -3.147], [-2.518, 7.121, -3.147], [-3.777, 4.451, -3.147], [-5.036, 7.121, -3.147], [-3.777, 8.011, -3.147], [-2.518, 3.561, -3.147], [-1.259, 4.451, -3.147], [-7.553, 10.682, -3.147], [-8.812, 8.011, -3.147], [0.0, 3.561, -3.147], [-1.259, 0.89, -3.147], [-6.294, 8.902, -1.888], [-7.553, 6.231, -1.888], [-3.777, 5.341, -1.888], [-2.518, 6.231, -1.888], [-6.294, 5.341, -1.888], [-5.036, 6.231, -1.888], [-1.259, 5.341, -1.888], [-2.518, 2.67, -1.888], [-8.812, 8.902, -1.888], [-7.553, 9.792, -1.888], [-1.259, 1.78, -1.888], [0.0, 2.67, -1.888], [-7.553, 7.121, -0.629], [-6.294, 8.011, -0.629], [-2.518, 7.121, -0.629], [-3.777, 4.451, -0.629], [-5.036, 7.121, -0.629], [-3.777, 8.011, -0.629], [-2.518, 3.561, -0.629], [-1.259, 4.451, -0.629], [-7.553, 10.682, -0.629], [-8.812, 8.011, -0.629], [0.0, 3.561, -0.629], [1.259, 4.451, -0.629], [-6.294, 8.902, 0.629], [-7.553, 6.231, 0.629], [-3.777, 5.341, 0.629], [-2.518, 6.231, 0.629], [-6.294, 5.341, 0.629], [-5.036, 6.231, 0.629], [-1.259, 5.341, 0.629], [-2.518, 2.67, 0.629], [-8.812, 8.902, 0.629], [-7.553, 9.792, 0.629], [-1.259, 1.78, 0.629], [0.0, 2.67, 0.629], [-7.553, 7.121, 1.888], [-6.294, 8.011, 1.888], [-2.518, 7.121, 1.888], [-3.777, 4.451, 1.888], [-5.036, 7.121, 1.888], [-3.777, 8.011, 1.888], [-2.518, 3.561, 1.888], [-1.259, 4.451, 1.888], [-7.553, 10.682, 1.888], [-8.812, 8.011, 1.888], [0.0, 3.561, 1.888], [1.259, 4.451, 1.888], [-6.294, 8.902, 3.147], [-7.553, 6.231, 3.147], [-3.777, 5.341, 3.147], [-2.518, 6.231, 3.147], [-6.294, 5.341, 3.147], [-5.036, 6.231, 3.147], [-1.259, 5.341, 3.147], [-2.518, 2.67, 3.147], [-8.812, 8.902, 3.147], [-7.553, 9.792, 3.147], [-1.259, 1.78, 3.147], [0.0, 2.67, 3.147], [-5.033, 3.551, 4.401], [-1.25, 4.442, 4.396], [-6.287, 4.451, 4.403], [1.273, 4.46, 4.413], [-3.782, 4.454, 4.408], [-2.523, 3.566, 4.409], [-5.029, 7.12, 4.414], [0.019, 3.562, 4.418], [-6.297, 8.001, 4.412], [0.008, -0.007, 4.414], [-7.558, 7.112, 4.417], [-8.81, 8.012, 4.415], [-2.506, 6.218, 5.656], [-1.253, 5.343, 5.654], [-2.516, 2.674, 5.667], [-1.245, 1.821, 5.676], [-3.757, 5.343, 5.673], [-5.01, 6.221, 5.68], [-6.281, 5.347, 5.668], [0.034, 2.678, 5.693], [-7.543, 9.783, 5.689], [-7.558, 6.19, 5.686], [1.283, 1.796, 5.694], [-6.301, 8.882, 5.689], [0.009, 0.06, 6.871], [-5.03, 3.575, 6.867], [-1.239, 0.919, 6.898], [-8.803, 7.961, 6.912], [-1.25, 4.473, 6.917], [-6.258, 4.437, 6.914], [-7.555, 7.071, 6.923], [-2.503, 3.595, 6.934], [-3.777, 4.406, 6.936], [-6.316, 7.952, 6.939], [0.019, 3.632, 6.935], [-5.02, 7.141, 6.945], [-4.796, 5.544, 8.378], [-1.208, 2.81, 8.442], [-1.556, 6.063, 8.58], [-5.06, 8.594, 8.727], [-7.827, 7.901, 8.735], [1.575, 3.572, 8.835], [-3.294, 7.272, 10.64], [-2.9, 4.293, 10.666], [-6.197, 6.679, 10.704], [-0.056, 4.857, 10.725], [-6.68, 9.666, 10.769], [0.344, 1.86, 10.776], [1.649, 3.669, 12.733], [-4.979, 8.443, 12.703], [-1.679, 6.078, 12.702], [-1.284, 3.091, 12.702], [-7.953, 7.845, 12.714], [-4.57, 5.477, 12.665], [-0.012, 4.869, 14.713], [-6.703, 9.624, 14.711], [-3.32, 7.257, 14.709], [0.41, 1.893, 14.722], [-6.268, 6.672, 14.7], [-2.928, 4.282, 14.711], [1.641, 3.682, 16.72], [-4.99, 8.452, 16.688], [-1.658, 6.044, 16.721], [-1.281, 3.088, 16.763], [-7.975, 7.843, 16.713], [-4.57, 5.473, 16.724]]}, "structure_relaxed_in_r2scan": {"lattice_angstrom": [[2.518, 3.561, 0.0], [-10.071, 7.121, 0.0], [-0.982, 2.106, 29.467]], "species": ["Al", "Al", "Al", "Al", "Al", "Al", "Sc", "Sc", "Al", "Sc", "Al", "Al", "C", "C", "C", "C", "C", "C", "C", "C", "C", "C", "C", "C", "C", "C", "C", "C", "C", "C", "C", "C", "C", "C", "C", "C", "C", "C", "C", "C", "C", "C", "C", "C", "C", "C", "C", "C", "C", "C", "C", "C", "C", "C", "C", "C", "C", "C", "C", "C", "C", "C", "C", "C", "C", "C", "C", "C", "C", "C", "C", "C", "C", "C", "C", "C", "C", "C", "C", "C", "C", "C", "C", "C", "C", "C", "C", "C", "C", "C", "C", "C", "C", "C", "C", "C", "C", "C", "C", "C", "C", "C", "C", "C", "C", "C", "C", "C", "C", "C", "C", "C", "C", "C", "C", "C", "C", "C", "C", "C", "C", "C", "C", "C", "C", "C", "C", "C", "C", "C", "C", "C", "C", "C", "C", "C", "C", "C", "C", "C", "C", "C", "C", "C", "C", "C", "C", "C", "C", "C", "C", "C", "C", "C", "C", "C", "Al", "Al", "Sc", "Sc", "Al", "Sc", "Al", "Al", "Al", "Al", "Al", "Al", "Sc", "Sc", "Sc", "Al", "Al", "Al", "Al", "Al", "Al", "Al", "Al", "Al", "Sc", "Sc", "Sc", "Al", "Al", "Al"], "cartesian_positions_angstrom": [[-5.253, 4.543, -10.727], [-5.796, 7.417, -10.758], [-2.387, 5.047, -10.669], [-8.823, 6.799, -10.708], [-2.041, 2.029, -10.685], [0.877, 2.65, -10.635], [-4.002, 6.478, -8.771], [-7.483, 8.443, -8.722], [-7.099, 5.653, -8.791], [-0.882, 3.775, -8.533], [-3.789, 3.664, -8.305], [-0.184, 0.652, -8.341], [-7.562, 9.761, -6.924], [-6.281, 8.96, -6.88], [-2.51, 6.178, -6.928], [-1.243, 1.829, -6.945], [-2.519, 2.654, -6.939], [-1.25, 5.32, -6.91], [-7.552, 6.231, -6.896], [1.233, 1.792, -6.903], [-6.302, 5.365, -6.892], [-3.785, 5.337, -6.912], [0.014, 2.649, -6.848], [-5.047, 6.159, -6.85], [-6.288, 8.011, -5.682], [-3.786, 7.986, -5.678], [-2.528, 7.112, -5.686], [-7.547, 7.15, -5.679], [-0.006, 0.011, -5.671], [-5.039, 7.123, -5.678], [-3.778, 4.423, -5.665], [-1.256, 4.446, -5.653], [-8.812, 8.005, -5.665], [1.255, 4.449, -5.668], [-2.51, 3.56, -5.672], [0.003, 3.58, -5.659], [-6.291, 8.906, -4.41], [-7.554, 6.237, -4.413], [-2.52, 6.231, -4.412], [-6.298, 5.344, -4.409], [-7.554, 9.789, -4.409], [-2.52, 2.67, -4.407], [-5.036, 6.225, -4.404], [-1.261, 5.345, -4.4], [-3.776, 5.34, -4.411], [-1.257, 1.792, -4.41], [1.257, 1.782, -4.403], [0.004, 2.674, -4.397], [-7.553, 7.121, -3.147], [-6.294, 8.011, -3.147], [-2.518, 7.121, -3.147], [-3.777, 4.451, -3.147], [-5.036, 7.121, -3.147], [-3.777, 8.011, -3.147], [-2.518, 3.561, -3.147], [-1.259, 4.451, -3.147], [-7.553, 10.682, -3.147], [-8.812, 8.011, -3.147], [0.0, 3.561, -3.147], [-1.259, 0.89, -3.147], [-6.294, 8.902, -1.888], [-7.553, 6.231, -1.888], [-3.777, 5.341, -1.888], [-2.518, 6.231, -1.888], [-6.294, 5.341, -1.888], [-5.036, 6.231, -1.888], [-1.259, 5.341, -1.888], [-2.518, 2.67, -1.888], [-8.812, 8.902, -1.888], [-7.553, 9.792, -1.888], [-1.259, 1.78, -1.888], [0.0, 2.67, -1.888], [-7.553, 7.121, -0.629], [-6.294, 8.011, -0.629], [-2.518, 7.121, -0.629], [-3.777, 4.451, -0.629], [-5.036, 7.121, -0.629], [-3.777, 8.011, -0.629], [-2.518, 3.561, -0.629], [-1.259, 4.451, -0.629], [-7.553, 10.682, -0.629], [-8.812, 8.011, -0.629], [0.0, 3.561, -0.629], [1.259, 4.451, -0.629], [-6.294, 8.902, 0.629], [-7.553, 6.231, 0.629], [-3.777, 5.341, 0.629], [-2.518, 6.231, 0.629], [-6.294, 5.341, 0.629], [-5.036, 6.231, 0.629], [-1.259, 5.341, 0.629], [-2.518, 2.67, 0.629], [-8.812, 8.902, 0.629], [-7.553, 9.792, 0.629], [-1.259, 1.78, 0.629], [0.0, 2.67, 0.629], [-7.553, 7.121, 1.888], [-6.294, 8.011, 1.888], [-2.518, 7.121, 1.888], [-3.777, 4.451, 1.888], [-5.036, 7.121, 1.888], [-3.777, 8.011, 1.888], [-2.518, 3.561, 1.888], [-1.259, 4.451, 1.888], [-7.553, 10.682, 1.888], [-8.812, 8.011, 1.888], [0.0, 3.561, 1.888], [1.259, 4.451, 1.888], [-6.294, 8.902, 3.147], [-7.553, 6.231, 3.147], [-3.777, 5.341, 3.147], [-2.518, 6.231, 3.147], [-6.294, 5.341, 3.147], [-5.036, 6.231, 3.147], [-1.259, 5.341, 3.147], [-2.518, 2.67, 3.147], [-8.812, 8.902, 3.147], [-7.553, 9.792, 3.147], [-1.259, 1.78, 3.147], [0.0, 2.67, 3.147], [-5.044, 3.56, 4.396], [-1.255, 4.453, 4.403], [-6.293, 4.456, 4.407], [1.257, 4.454, 4.411], [-3.78, 4.439, 4.409], [-2.514, 3.566, 4.404], [-5.032, 7.127, 4.408], [0.001, 3.563, 4.412], [-6.299, 8.003, 4.407], [-0.0, 0.007, 4.403], [-7.558, 7.117, 4.413], [-8.812, 8.012, 4.412], [-2.521, 6.21, 5.656], [-1.259, 5.347, 5.658], [-2.524, 2.676, 5.669], [-1.259, 1.809, 5.666], [-3.775, 5.343, 5.668], [-5.03, 6.222, 5.668], [-6.295, 5.35, 5.672], [0.011, 2.677, 5.683], [-7.544, 9.788, 5.676], [-7.562, 6.2, 5.676], [1.272, 1.808, 5.682], [-6.3, 8.894, 5.68], [0.007, 0.069, 6.846], [-5.051, 3.579, 6.846], [-1.253, 0.894, 6.909], [-8.808, 7.978, 6.888], [-1.268, 4.473, 6.914], [-6.27, 4.434, 6.902], [-7.557, 7.114, 6.895], [-2.518, 3.577, 6.939], [-3.794, 4.399, 6.943], [-6.312, 7.949, 6.884], [-0.008, 3.612, 6.928], [-5.029, 7.15, 6.926], [-4.836, 5.584, 8.343], [-1.237, 2.581, 8.306], [-1.614, 6.034, 8.533], [-5.094, 8.488, 8.717], [-7.967, 7.729, 8.781], [1.5, 3.342, 8.778], [-3.372, 7.168, 10.633], [-2.969, 4.226, 10.683], [-6.265, 6.574, 10.706], [-0.104, 4.772, 10.673], [-6.765, 9.526, 10.759], [0.246, 1.71, 10.731], [1.579, 3.563, 12.746], [-5.056, 8.342, 12.731], [-1.731, 5.975, 12.724], [-1.347, 2.997, 12.696], [-8.035, 7.734, 12.71], [-4.641, 5.376, 12.673], [-0.078, 4.775, 14.736], [-6.77, 9.522, 14.735], [-3.392, 7.153, 14.732], [0.341, 1.787, 14.736], [-6.329, 6.576, 14.734], [-2.995, 4.184, 14.734], [1.583, 3.581, 16.736], [-5.05, 8.361, 16.725], [-1.741, 5.951, 16.743], [-1.349, 2.988, 16.793], [-8.024, 7.75, 16.759], [-4.642, 5.368, 16.774]]}}], "notes_on_the_results": {"notes": ["the search could add or remove atoms at the chemical potentials given, as if from a reservoir, and the interface energy includes what that gained; had the two crystals been their only source, with pure elements left over, the same cells would give 3.34 J/m², or less if those elements reacted in turn"]}, "run_times": ["structure search with the learned potential PET-MAD, 2 runs (106 to 186 atoms): 538 to 1,249 s each on 16 vCPUs (AMD EPYC).", "r²SCAN relaxation in our DFT code (186 atoms): 495 s on 16 vCPUs (AMD EPYC).", "r²SCAN single point in our DFT code (186 atoms): 210 s on 16 vCPUs (AMD EPYC)."]}